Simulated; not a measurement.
{"formula": "C14H20N2O4", "space_group": "C2/c", "property": "effective masses", "method": {"name": "r²SCAN+rVV10 without spin–orbit coupling or phonons, as the bare bands' conductivity masses, averaged over each edge's carriers at 300 K", "program": "The DFT code and BoltzTraP2 26.3.1"}, "notes": ["A carrier's mass is the harmonic mean over directions.", "The distance to the next band is the least at one k-point, among the states within 0.1 eV of the edge.", "A density-of-states mass gives the effective density of states at 300 K, and can lie under the conductivity mass where a band isn't parabolic.", "Coordinates of k are in the reciprocal axes of the conventional cell.", "The remaining notes are on the crystal's structure and ground state.", "In a crystal of molecules, the gap in r²SCAN+rVV10 was typically 35 to 45% narrower than by G₀W₀ in our tests."], "caution": "The crystal's structure or ground state is in some doubt; see the notes after the results.", "structure": {"cell": {"a": 12.816, "b": 8.856, "c": 11.617, "beta": 99.97}, "sites": [["C", "8f", 0.0582, 0.2144, 0.2815], ["C", "8f", 0.1119, 0.2304, 0.9419], ["C", "8f", 0.1195, 0.0417, 0.7879], ["C", "8f", 0.1232, 0.3901, 0.985], ["C", "8f", 0.1327, 0.191, 0.8269], ["C", "8f", 0.1597, 0.302, 0.7436], ["C", "8f", 0.1777, 0.2474, 0.6248], ["H", "8f", 0.063, 0.0523, 0.4211], ["H", "8f", 0.0702, 0.3089, 0.3426], ["H", "8f", 0.0629, 0.4603, 0.9322], ["H", "8f", 0.1104, 0.2288, 0.2176], ["H", "8f", 0.1147, 0.3949, 0.0766], ["H", "8f", 0.103, 0.2079, 0.5735], ["H", "8f", 0.1359, 0.0135, 0.7021], ["H", "8f", 0.1991, 0.4375, 0.9732], ["H", "8f", 0.2067, 0.3418, 0.5796], ["H", "8f", 0.2339, 0.1539, 0.6312], ["O", "8f", 0.0835, 0.132, 0.0071], ["O", "8f", 0.166, 0.4387, 0.7642], ["N", "8f", 0.086, 0.0741, 0.343]], "relaxed_in": "r²SCAN+rVV10", "starting_structure": "a measured one from the Crystallography Open Database"}, "values": {"electron_mass_mₑ": 7.1, "electron_masses_by_direction_mₑ": {"along [101]": 3.9, "along b": 8.8, "at 5° from [10−1]": 20}, "electron_density_of_states_mass_mₑ": 5.8, "effective_density_of_conduction_states_at_300_K_per_cm3": 3.5e+20, "conduction_bottom_at": "zone-boundary point k = (1, 0, 0)", "distance_to_the_next_conduction_band_eV": 0.0, "hole_mass_mₑ": 15, "hole_masses_by_direction_mₑ": {"at 8° from c": 8.8, "along b": 18, "at 8° from the normal to the bc plane": 27}, "hole_density_of_states_mass_mₑ": 13, "effective_density_of_valence_states_at_300_K_per_cm3": 1.1e+21, "valence_top_at": "zone-boundary point k = (0.5, 0.5, 0)", "distance_to_the_next_valence_band_eV": 0.0}, "ground_state": {"method": "r²SCAN+rVV10", "program": "dft", "energy_above_hull_meV_per_atom": 166, "magnetic_order": "none"}, "notes_on_the_results": {"notes": ["The remaining notes are on the crystal's structure and ground state.", "Its volume ends 9% smaller and its cell's a ends 7% shorter than in the measured structure from which it began. The calculation leaves out thermal and zero-point expansion."], "on_the_method": {"known_error": "We have no test on crystals of molecules or on bands as narrow as its electrons' and holes', whose masses depend strongly on the functional, and whose real carriers often hop as small polarons."}}, "run_times": {"this_property": ["r²SCAN+rVV10 single point with band energies, 5 runs (80 atoms, 18 k-points): from 13 s (bands at 30 k-points) to 60 s (bands at 320 k-points) on 16 vCPUs, summing to 3.0 min.", "BoltzTraP2, band interpolation and Boltzmann transport (80 atoms, 13 bands, 367 irreducible k-points): 5 s on 4 vCPUs (Intel Xeon).", "Together these used 48 vCPU-minutes."]}}